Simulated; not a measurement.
{"formula": "ScHfNiPt", "space_group": "F-43m", "property": "optical response and colour of a metal", "method": {"name": "r²SCAN", "program": "dft", "known_error": "In our tests on 21 metals, its reflectance near 633 nm missed the measured one by 4 percentage points in the median, but by 19 to 28 in copper, TiN and AuAl₂, and in an earlier test by 38 in VN."}, "notes": ["The spectrum is that of independent particles, without local fields or spin–orbit coupling. The free electrons' damping isn't calculated, but taken as 0.1 eV. The transitions between bands are smeared by 0.1 eV, and their lifetimes, which would smooth peaks and dips, are left out.", "A reflectance is a flat surface's at normal incidence, and the colour is that of its mirror reflection in daylight. They and ε are means over polarisations. The film is free-standing and has that mean ε, and the sunlight is AM1.5G. The sphere is far smaller than the wavelength, and a value for a range is a mean over photon energy. The dip is the lowest clear local minimum from 390 to 750 nm, and its place is only rough.", "The lowest plasmon is taken as the first energy at which ε₁ rises through zero with an ε₂ under 2, or under 5 if that zero is sharp. The strongest peak of energy loss can lie far higher. Over 8 eV ε₁ often grazes zero, so the plasmon can be many eV wide, and another zero could have counted. Its energy hasn't been tested against measurement."], "structure": {"cell": {"a": 6.472}, "sites": [["Sc", "4a", 0, 0, 0], ["Hf", "4b", 0.5, 0.5, 0.5], ["Ni", "4c", 0.25, 0.25, 0.25], ["Pt", "4d", 0.75, 0.75, 0.75]], "relaxed_in": "r²SCAN", "starting_structure": "a calculated one from the Alexandria database"}, "values": {"unscreened_plasma_energy_of_free_electrons_eV": 5.51, "lowest_plasmon_eV": 12.79, "interband_onset_eV": null, "reflectance_percent": {"450 nm": 34, "550 nm": 39, "633 nm": 41, "650 nm": 42}, "permittivity_at_633_nm": {"ε1": -0.27, "ε2": 8.9}, "dip_in_reflectance": {"wavelength_nm": 400, "reflectance_percent": 33}, "interband_ε2": {"0.5 eV": 80, "0.75 eV": 23, "1 eV": 14, "1.25 eV": 8.6, "1.5 eV": 7.9, "2 eV": 8.8, "3 eV": 8.1, "5 eV": 9.3}, "plasmonic_quality_−ε1/ε2_at_633_nm": 0.03, "colour_CIELAB": {"L*": 69, "a*": 2, "b*": 6, "C*": 7}, "sunlight_absorbed_by_an_opaque_piece_percent": 41, "daylight_through_a_10_nm_film_percent": 44, "absorption_of_a_small_sphere_in_water_um2_per_um3": {"400 to 700 nm": 22, "700 to 1350 nm": 9.0}, "mean_interband_ε2_from_800_to_2500_nm": 19}, "ground_state": {"method": "r²SCAN", "program": "dft", "energy_above_hull_meV_per_atom": 108, "magnetic_order": "none"}, "notes_on_the_results": {"notes": ["The mean ε₁ first rises through zero at 2.00 eV, but with an ε₂ of 9.2 that is too damped to count as a plasmon. The lowest zero that is sharp, or has little loss, is the plasmon at 12.79 eV.", "Up to 8 eV, the mean ε₂ of the transitions between bands has local peaks of 12 at 3.8 eV and 14 at 5.6 eV. It is already over 1 at 0.3 eV, the lowest energy that is looked at, so no onset is given. A clear window, in which it stays under 1 just above the plasmon, is looked for only where the plasmon lies under 5 eV.", "Between 0.5 and 5 eV, a small sphere of it in water absorbs with its most prominent peak at 1.80 eV, where its cross-section for each volume is 24 μm² per μm³ and ε is −2.8 + 7.9i. By 5 eV that cross-section has risen further, to 39. The sphere's plasmon needs ε₁ near −3.5 and a small ε₂."]}, "run_times": {"this_property": ["r²SCAN single point with independent-particle optics (4 atoms, 1,024 k-points, 79 bands, k·p interpolation between the k-points): 29 s on 4 vCPUs (AMD EPYC)."]}}